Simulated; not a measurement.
{"formula": "MgCdSe2", "space_group": "R3m", "property": "point defect", "of": {"defect": "Li on Mg's site"}, "method": {"name": "r²SCAN+rVV10 supercell at one k-point, searched from several starting structures in PBEsol, corrected for its size, and set against HSE06's band edges", "program": "VASP 6.6.1, with our DFT code for the band edges and the permittivity, and pydefect 0.10.1 for the correction", "known_error": "Twenty-four acceptors' levels were 0.26 eV from measured ones on average, and mostly too deep, and localised holes were up to 0.8 eV too deep; formation energies were 0.5 eV off for Schottky and Frenkel pairs, nearly all in halides, and a like calculation of neutral oxygen vacancies was 0.8 eV off."}, "notes": ["Charges from +1 to −1 were calculated, in a supercell of 48 atoms whose images lie 11.3 Å apart. There, at one mean-value k-point, away from Γ, VASP relaxed ten defect structures with PBEsol, and then, with r²SCAN+rVV10, the best at each charge that the defect held. A relaxation stops, often at its first step in the second functional, once it is predicted to gain under 4 meV more in the first or 8 meV in the second, and that gain is counted. One that runs out of steps may have up to 50 meV left. The size correction (after Kumagai and Oba) uses a static permittivity of 7.9 to 8.1 by axis.", "Only the nearest neighbours are listed, so longer bonds may be left out.", "The remaining notes are on the crystal's structure and ground state.", "The gap in r²SCAN+rVV10 is typically 20 to 30% too narrow, by our tests."], "caution": "Some of these results are doubtful; see the notes after them.", "values": {"host_band_gap_eV": 2.31, "stable_charges": [0, -1], "further_charges_may_be_stable": true, "transition_levels": [{"charges": "0/-1", "above_valence_band_eV": 0.48, "below_conduction_band_eV": 1.83, "kind": "hole localised at the defect"}], "formation_energy_with_fermi_level_at_valence_band_top_eV": {"+1": 1.26, "0": 0.98, "-1": 1.45}, "formation_energy_with_fermi_level_in_mid_gap_eV": 0.3, "growth_for_these_energies": {"favours_the_defect": "most", "chemical_potentials_from_elements_at_0_K_eV": {"Li": -2.1, "Mg": -2.88}, "in_equilibrium_with": ["the phases into which the crystal would decompose, in its place", "solid MgSe from the Materials Project", "solid Li₂Se from the Materials Project", "solid MgSe₂ from the Materials Project"]}, "unpaired_electrons": {"0": 1, "-1": 0}, "capture_of_a_carrier": {"charge_before": 0, "captures": "electron", "zero_phonon_line_eV": 1.83, "relaxation_energy_eV": 0.47, "mean_phonon_energy_meV": 21, "huang_rhys_factor": 22.8, "classical_barrier_to_nonradiative_capture_eV": 0.99, "emission_peak_if_radiative_eV": 1.36, "emission_width_at_300_K_eV": 0.38}}, "structure": {"cell": {"a": 4.256, "c": 20.802}, "sites": [["Mg", "3a", 0, 0, 0], ["Cd", "3a", 0, 0, 0.4979], ["Se", "3a", 0, 0, 0.3709], ["Se", "3a", 0, 0, 0.8768]], "relaxed_in": "r²SCAN+rVV10", "starting_structure": "a calculated one from the Alexandria database"}, "ground_state": {"method": "r²SCAN+rVV10", "program": "our DFT code", "energy_above_hull_meV_per_atom": 15, "magnetic_order": "none"}, "notes_on_the_results": {"notes": ["Aligned by the mean electrostatic potential, HSE06's valence-band top lies 0.30 eV below r²SCAN+rVV10's, and its conduction-band bottom 0.18 eV above r²SCAN+rVV10's, whose gap is 1.83 eV with the supercell's settings. Unless it is said below, a deep level stays put while those edges move, so its depth changes by that edge's shift.", "At the level (0/−1) the hole is localised on a single Se (one with 3 Cd and 1 Li neighbours). Its energy is taken from the orbital that it empties, in the distorted cell with that orbital filled, since r²SCAN would spread it out, and moves with the valence-band top from r²SCAN to HSE06. It isn't known whether the defect can turn positive, since no starting structure put a second hole into the first one's distortion.", "At a charge of −1, it has 4 Se at 2.53 Å, where Mg had 4 Se at 2.57 Å. At a charge of 0 the defect has the localised hole. 57% of its orbital is on one Se. The Se's bond to Li, of 2.53 Å, lengthens by 0.49 Å, and its 3 bonds to Cd, of 2.60 Å, lengthen by 0.07 Å. The Se moves 0.37 Å relative to those neighbours.", "At a charge of +1 it or the atoms near it can rearrange, but the best such structure that was found misses being stable by 0.28 eV where it comes nearest: it has 4 Se at 2.43 to 2.57 Å, where Mg had 4 Se at 2.57 Å, and lies 0.5 Å off the site, and 2 Se atoms have moved 0.9 Å off their sites, and two Se have formed a bond of 2.43 Å.", "These energies put the crystal 15 meV per atom above its competing phases of other formulas, which is within the functional's error, so it is taken as level with them, which narrows the chemical potentials' range or fixes them.", "At a charge of 0 the defect can capture an electron from the conduction-band bottom, which frees 1.83 eV. The atoms then move, by 4.8 amu^½ Å in mass-weighted distance, and give 0.47 eV to phonons, so the emission peaks at 1.36 eV. Of that relaxation, 0.09 eV is the correction for the cell's size, mostly for the ions' polarisation beyond it. The motion and its forces are only those within the cell. By the forces that set off that motion, the phonons' mean energy is 21 meV, and so the Huang–Rhys factor is 23. That makes the band 0.23 eV wide at half its height in the cold, and 0.38 eV at 300 K. The two states' parabolas cross 0.99 eV up, which is the classical barrier to capture without light. Any error in HSE06's gap passes into these energies. Stiff modes rule the phonons' mean energy, so the Huang–Rhys factor is a lower bound. In our tests in GaN, this method's emission peaks were 0.15 to 0.9 eV too low.", "With the Fermi level less than 0.86 eV below the conduction-band bottom its energy is below zero, so it would form until it had pushed the Fermi level back.", "Another form of this crystal is 1 meV per atom lower, so this one may be unstable to a distortion that this supercell can't hold."]}, "run_times": {"this_property": ["Our DFT code, r²SCAN single point, 2 runs (4 atoms): 6 s (108 k-points) and 9 s (392 k-points) on 4 vCPUs (AMD EPYC).", "Our DFT code, r²SCAN single point with band energies, 3 runs (4 atoms): from 6 s (108 k-points, bands at 3 k-points) to 9 s (108 k-points, bands at 68 k-points) on 4 vCPUs, summing to 21 s.", "Our DFT code, HSE06 single point (4 atoms, 108 k-points): 11 s on 16 vCPUs (Intel Xeon).", "Our DFT code, r²SCAN DFPT Γ-point phonons, permittivity and Born charges with their ground state (4 atoms, 196 k-points, further k-points of its own for the field's response): 69 s on 4 vCPUs (Intel Xeon).", "pydefect, finite-size charge corrections, 15 runs: 1 to 3 s each on 4 vCPUs (AMD EPYC), summing to 31 s.", "Its runs, timed or not, include those on the perfect crystal, and any on an element, but not those behind its hull of competing phases."]}}